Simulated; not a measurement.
{"formula": "MoTe4Br", "space_group": "P-1", "property": "large polarons", "method": {"name": "r²SCAN+rVV10, by Fröhlich's model and Feynman's solution of it, from the band masses, the Born charges and the vibrations at Γ, with the response to a field in r²SCAN", "program": "dft", "known_error": "In our tests on six simple semiconductors and halides, the electrons' coupling lay within 20% of the value that follows from measurements in five (listed by Devreese, arXiv:cond-mat/0004497) and was half of it in CuCl (whose measured phonon we took from memory), and holes, edges of d or f bands and compounds of Pb, Bi or Po weren't tested."}, "notes": ["Spin–orbit coupling is left out. Where an edge is made of the levels of Te or Br, other than s levels, it can change that carrier's mass severalfold, and the other values change with the mass.", "Masses are in electron masses, at the polar phonons' energy from each band edge, and α is the Fröhlich coupling. The model leaves out short-range forces, which can trap a carrier whatever its α.", "Here k is in the reciprocal vectors of the cell that is given.", "The remaining notes are on the crystal's structure and ground state.", "Without spin–orbit coupling, a narrow gap in r²SCAN+rVV10 of a compound of Sb, Te, Hg or Tl can be too wide as well as too narrow."], "caution": "Some of these results are doubtful; see the notes after them.", "values": {"electron_frohlich_coupling": 0.86, "electron_polaron_binding_meV": 11, "electron_polaron_mass_m_e": 0.53, "hole_frohlich_coupling": null, "hole_polaron_binding_meV": null, "hole_polaron_mass_m_e": null, "mean_longitudinal_polar_phonon_meV": 13}, "structure": {"cell": {"a": 6.848, "b": 7.882, "c": 7.962, "alpha": 112.76, "beta": 102.87, "gamma": 101.44}, "sites": [["Mo", "2i", 0.2177, 0.5001, 0.4985], ["Te", "2i", 0.0354, 0.3851, 0.7283], ["Te", "2i", 0.1214, 0.8311, 0.6748], ["Te", "2i", 0.3895, 0.3578, 0.1906], ["Te", "2i", 0.4611, 0.2625, 0.5646], ["Br", "2i", 0.2561, 0.901, 0.083]], "relaxed_in": "r²SCAN+rVV10", "starting_structure": "a calculated one from the Materials Project"}, "ground_state": {"method": "r²SCAN+rVV10", "program": "dft", "energy_above_hull_meV_per_atom": 0, "magnetic_order": "none"}, "notes_on_the_results": {"notes": ["ε∞ is 10.25 and ε₀ is 18.7, and 1/ε∞ − 1/ε₀, as a mean over directions, is 0.0391. The longitudinal polar modes that screen most lie between 10 and 20 meV.", "Electrons, at a point near k = (−0.34, 0.58, 0.08): the conductivity mass is 0.43, and α uses ⟨√m⟩² = 0.50. Summed over the polar modes, α is 0.86, and with a mean phonon of 13 meV the length √(ħ/2mω) is 24.5 Å. The polaron is bound by 11.1 meV, and its mass is 0.53. With the band's anisotropy, the coupling is taken to add to the polaron's mass as α = 1.10 would in a round band. By direction and band, the masses run from about 0.22 to 0.89 or more, so one mass stands for them only roughly. Another valley at the zone-boundary point k = (0, 0.5, −0.5), 0.06 eV further from the gap, is left out.", "Holes, at the zone-boundary point k = (0, 0.5, −0.5): the conductivity mass is 0.86, and α uses ⟨√m⟩² = 1.0. Summed over the polar modes, α is 1.27, and with a mean phonon of 13 meV the length √(ħ/2mω) is 16.6 Å. The polaron is bound by 17.1 meV, and its mass is 1.2. With the band's anisotropy, the coupling is taken to add to the polaron's mass as α = 1.66 would in a round band. By direction and band, the masses run from about 0.40 to 2.8 or more, so one mass stands for them only roughly. None of these numbers for the holes counts as a value, since in r²SCAN+rVV10 another valley at a point near k = (−0.03, 0.16, 0.3), or a flat stretch of the band, lies within 0.05 eV of their edge, and the model leaves that out.", "With so narrow a calculated gap, ε∞ and a light band's mass can be far off, and the polarons' values with them."]}, "run_times": {"this_property": ["r²SCAN+rVV10 finite-difference Γ-point phonons with their ground state (12 atoms, 80 k-points): 9.2 min on 16 vCPUs (Intel Xeon).", "r²SCAN DFPT permittivity and Born charges with their ground state (12 atoms, 80 k-points, further k-points of its own for the field's response): 5.1 min on 16 vCPUs (Intel Xeon).", "r²SCAN+rVV10 single point with band energies, 9 runs (12 atoms, 80 k-points): from 12 s (bands at 1 k-point) to 49 s (bands at 393 k-points) on 16 vCPUs (Intel Xeon), summing to 3.1 min.", "Together these used 4.7 vCPU-hours."]}}